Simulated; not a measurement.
{"formula": "Cr5MnRh6", "space_group": "Cmmm", "property": "electric field gradients and quadrupole couplings", "method": {"name": "r²SCAN", "program": "dft", "known_error": "In our tests on 74 crystals, none a known magnet or with a U, 83 quadrupole couplings lay typically 10% from the measured ones, but small ones can be far off, and in four salts with nearly degenerate d orbitals Fe's Mössbauer splittings were mostly 1.6 to 3 times too large."}, "notes": ["The gradients are for atoms at rest. Vzz is the tensor's principal value of largest size. A coupling is the size of eQVzz/h, for the isotope's tabulated quadrupole moment Q (Stone, IAEA, INDC(NDS)-0833, 2021). A site's number counts its element's sites in the structure's order.", "The gradients are those of the magnetic state, whose order, uneven filling of the orbitals or slight distortion can give a site a gradient or an asymmetry that the structure's symmetry forbids. Where it makes a site's atoms differ, the largest is given. An NQR line leaves out the hyperfine field of that order, which would split it.", "The remaining notes are on the crystal's structure and ground state.", "r²SCAN can give a metal moments that are too large, or that the real one lacks, and can choose the wrong order.", "r²SCAN's large moments on Cr made several metals' volumes over 5% too large in our tests."], "caution": "Some of these results are doubtful; see the notes after them.", "structure": {"cell": {"a": 3.858, "b": 11.594, "c": 7.306}, "sites": [["Cr", "2a", 0, 0, 0], ["Cr", "4i", 0, 0.3323, 0], ["Cr", "4j", 0, 0.333, 0.5], ["Mn", "2d", 0, 0, 0.5], ["Rh", "4l", 0, 0.5, 0.2488], ["Rh", "8n", 0, 0.1664, 0.2496]], "relaxed_in": "r²SCAN", "starting_structure": "a calculated one from the Alexandria database"}, "values": {"sites": {"Cr1": {"Vzz_1e21_V_per_m2": -0.66, "asymmetry": 0.21, "isotope": "53Cr", "quadrupole_coupling_size_MHz": 2.4, "highest_NQR_line_MHz": 1.21}, "Cr2": {"Vzz_1e21_V_per_m2": -0.98, "asymmetry": 0.12, "isotope": "53Cr", "quadrupole_coupling_size_MHz": 3.55, "highest_NQR_line_MHz": 1.78}, "Cr3": {"Vzz_1e21_V_per_m2": -0.76, "asymmetry": 0.14, "isotope": "53Cr", "quadrupole_coupling_size_MHz": 2.75, "highest_NQR_line_MHz": 1.38}, "Mn": {"Vzz_1e21_V_per_m2": -0.88, "asymmetry": 0.17, "Vzz_axis": "along c", "isotope": "55Mn", "quadrupole_coupling_size_MHz": 7.03, "highest_NQR_line_MHz": 2.1}, "Rh1": {"Vzz_1e21_V_per_m2": 2.62, "asymmetry": 0.17}, "Rh2": {"Vzz_1e21_V_per_m2": 2.7, "asymmetry": 0.05}}}, "ground_state": {"method": "r²SCAN", "program": "dft", "energy_above_hull_meV_per_atom": 0, "magnetic_order": "antiferromagnetic"}, "notes_on_the_results": {"notes": ["At Mn, a coarser mesh of k-points changes the gradient by 7%.", "By Löwdin's projections, Mn's d orbitals hold 5.53 electrons, and dxy + dx²−y² − (dxz + dyz)/2 − dz² is +0.02, with z along the axis of Vzz. These counts move charge from anions to cations, so they compare only between sites with like neighbours, and to about 0.03 electron. A positive imbalance makes Vzz more positive, but uneven p orbitals, which aren't counted, often outweigh it.", "At Cr1, Cr2, Cr3, Rh1 and Rh2, a coarser mesh of k-points may change the gradient by up to a quarter, or by 0.04 × 10²¹ V/m² where it is small."]}, "run_times": {"this_property": ["r²SCAN single point with electric field gradients, 2 runs (24 atoms, spin-polarised): 60 s (270 k-points) and 2.3 min (576 k-points) on 16 vCPUs (AMD EPYC).", "r²SCAN single point (24 atoms, 270 k-points, spin-polarised): 1.8 min on 16 vCPUs (AMD EPYC).", "Together these used 82 vCPU-minutes."]}}